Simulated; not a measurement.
{"formula": "RbSrGeCl5", "space_group": "C2/c", "property": "refractive index and optical absorption", "method": {"name": "r²SCAN+rVV10 by independent particles, moved to HSE06's gap, without excitons, local fields, phonons or spin–orbit coupling", "program": "dft", "known_error": "In our tests on 54 crystals with direct gaps over 1.2 eV, it missed the refractive index measured below the gap by 3% on average, while Abbe numbers were about a quarter too high, and absorption near the edge was often only half the measured."}, "notes": ["The onsets rest on HSE06's gap, which is too narrow in such halides, and leave out excitons, which lower a real edge and so take back part of that error. In our tests on five, that gap lay from 1.5 eV under the measured edge of absorption to 0.3 above it.", "Coordinates of k are in the reciprocal axes of the conventional cell.", "The remaining notes are on the crystal's structure and ground state.", "The gap of a halide in r²SCAN+rVV10 is typically 25 to 35% too narrow, by our tests."], "values": {"refractive_index_at_long_wavelengths": 1.73, "electronic_permittivity": 3.01, "refractive_index_at_589_nm": 1.77, "refractive_index_at_589_nm_by_polarisation": {"at 15° from c": 1.74, "along b": 1.75, "at 38° from a": 1.82}, "birefringence_at_long_wavelengths": 0.069, "birefringence_at_589_nm": 0.08, "abbe_number": 26, "onset_of_direct_absorption_at_1_per_μm_eV": 4.91, "onset_above_band_gap_eV": 0.03, "onset_of_direct_absorption_at_10_per_μm_eV": 4.99, "direct_absorption_at_589_nm_per_μm": 0, "efficiency_of_an_ideal_solar_cell_0.5_μm_thick_by_direct_absorption_percent": 0.0}, "structure": {"cell": {"a": 10.2, "b": 11.213, "c": 9.824, "beta": 113.34}, "sites": [["Rb", "4e", 0, 0.0861, 0.25], ["Sr", "4c", 0.25, 0.25, 0], ["Ge", "4e", 0, 0.4906, 0.25], ["Cl", "4e", 0, 0.8004, 0.25], ["Cl", "8f", 0.0214, 0.3436, 0.0854], ["Cl", "8f", 0.2191, 0.0107, 0.0922]], "relaxed_in": "r²SCAN+rVV10", "starting_structure": "a calculated one from the Alexandria database"}, "ground_state": {"method": "r²SCAN+rVV10", "program": "dft", "energy_above_hull_meV_per_atom": 107, "magnetic_order": "none"}, "notes_on_the_results": {"notes": ["Every transition is moved up by 0.68 eV, which makes the least direct gap 4.91 eV, as in HSE06. The band gap in HSE06 is 4.89 eV, and without phonons nothing is absorbed between the two.", "The transition across r²SCAN+rVV10's least direct gap, at a point near k = (0.36, 0.45, −0.53), is weak: its Kane energy 2|p|²/m is 0.62 eV, as a mean over polarisations. The first transition at that point whose mean Kane energy is 1 eV or more lies 0.43 eV higher. But absorption is strong just above that gap, so the transition across the least direct gap doesn't describe the edge.", "The polarisations' onsets lie close together: their spread, from where one reaches 1 per μm to where all do, is 0.06 eV.", "Up to 12 eV, the mean ε₂, smoothed by 0.1 eV, has peaks of 3.4 at 5.5 eV, 2.9 at 7.2 eV, 4.1 at 8.6 eV and 3.1 at 10.8 eV."]}, "run_times": {"this_property": ["HSE06 single point with band energies (16 atoms, 12 k-points, bands at 6 k-points): 32 s on 16 vCPUs (Intel Xeon).", "r²SCAN+rVV10 single point with independent-particle optics (16 atoms, 32 k-points, 16-point k-mesh for the optics, 168 bands, k·p interpolation between the k-points): 2.5 min on 4 vCPUs (Intel Xeon).", "r²SCAN+rVV10 single point with independent-particle optics (16 atoms, 32 k-points, 1 k-point for the optics, 53 empty bands): 90 s on 4 vCPUs (Intel Xeon).", "Together these used 25 vCPU-minutes."]}}